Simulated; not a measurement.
{"formula": "SrIrAl", "space_group": "P4/nmm", "property": "Mössbauer parameters", "of": {"nucleus": "193Ir"}, "method": {"name": "r²SCAN", "program": "dft", "known_error": "These runs use's own PAW data, which differ from the ground state's."}, "notes": ["Spin–orbit coupling is left out, which can move the gradients at and beside Ir. In our tests it moved some heavy elements' by next to nothing, and Bi's in Bi₂Se₃ by over half."], "structure": {"origin_choice": 2, "cell": {"a": 4.225, "c": 7.6}, "sites": [["Sr", "2c", 0.25, 0.25, 0.3407], ["Ir", "2c", 0.25, 0.25, 0.8201], ["Al", "2a", 0.75, 0.25, 0]], "relaxed_in": "r²SCAN", "starting_structure": "a calculated one from the Alexandria database"}, "values": {"sites": {"Ir": {"isomer_shift_mm_per_s": 1.86, "quadrupole_splitting_mm_per_s": -0.37, "Vzz_1e21_V_per_m2": -2.42, "asymmetry": 0, "Vzz_axis": "along c"}}}, "ground_state": {"method": "r²SCAN", "program": "dft", "energy_above_hull_meV_per_atom": null, "magnetic_order": "none"}, "notes_on_the_results": {"notes": ["The parameters are for atoms at rest. Velocities are for the γ ray of 73 keV. The splitting has the sign of eQVzz, for the ground level's tabulated quadrupole moment Q of +751 mb (Stone, IAEA, INDC(NDS)-0833, 2021).", "At Ir, a coarser mesh of k-points changes the quadrupole splitting by 0.04 mm/s.", "By Löwdin's projections in the DFT code, Ir's d orbitals hold 8.32 electrons, and dxy + dx²−y² − (dxz + dyz)/2 − dz² is −0.05, with z along the axis of Vzz. These counts move charge from anions to cations, so they compare only between sites with like neighbours, and to about 0.03 electron. A positive imbalance makes Vzz more positive, but uneven p orbitals, which aren't counted, often outweigh it.", "The isomer shift is against Ir metal, from the density at the nucleus by a straight line that is fitted to the measured shifts of 7 sites. So few sites make the known error itself unsure, and five of them are complex ions, which we calculated in salts of our own choice.", "The remaining notes are on the crystal's structure and ground state.", "We don't give the energy above the hull, which is in doubt."]}, "run_times": {"this_property": ["r²SCAN single point with electric field gradients (6 atoms, 2,800 k-points): 21 s on 4 vCPUs (Intel Xeon).", "r²SCAN single point with electric field gradients on a coarser k-mesh as a check (6 atoms, 1,440 k-points): 37 s on 4 vCPUs (Intel Xeon).", "r²SCAN single point (6 atoms, 648 k-points): 13 s on 4 vCPUs (AMD EPYC).", "Together these used 4.7 vCPU-minutes."]}}